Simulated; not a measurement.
{"formula": "AgCd2GaSe4", "space_group": "Pm", "property": "Seebeck coefficient against doping and temperature", "of": {"carriers": "holes"}, "method": {"name": "Boltzmann equation at a constant relaxation time, on HSE06's bands with spin–orbit coupling, as our own script fitted them to its levels and r²SCAN's", "program": "The DFT code and BoltzTraP2 26.3.1", "known_error": "In our tests on five undoped semimetals at 300 K, it had the wrong sign in two, and missed the measured coefficients by 8 to 79 μV/K, while it gave another, Fe₂VAl, a false gap of about 1 eV. In later tests with the DFT code on ScAs and WSi₂, whose bands overlap by over 1 eV, it had the right signs, and missed their small coefficients by up to 7 μV/K. In our tests on 16 doped crystals with gaps under 1 eV in r²SCAN, it missed 66 measured coefficients by 20 μV/K in the median, and nine in ten by under 70."}, "notes": ["BoltzTraP2 interpolated the bands from 533 k-points that symmetry leaves distinct, and misses further points near the edges by about 1 meV.", "The undoped values hang on the gap, and the coefficient above all on the assumption that electrons and holes have the same relaxation time.", "Each mass is that of one parabolic band with as many holes and the same conductivity or Seebeck coefficient. Those are of the holes alone, and count the undoped crystal's own among them.", "While one sign of carrier conducts, the coefficient depends on how the relaxation time changes with energy, and not on its length. The second set of values has scattering in proportion to the density of states, which in doped crystals missed measurements by more, nearly always falling short, and sometimes had the wrong sign.", "The highest power factor is sought among the dopings of 10¹⁷ to 10²¹ per cm³ that give the coefficient the carriers' own sign, and leave the Fermi level within 0.5 eV of the gap.", "Doping only moves the Fermi level in the static crystal's bands, which is crude at 10²¹ per cm³. Phonon drag and polarons are left out, and whether the crystal can be so doped or so heated isn't calculated.", "The remaining notes are on the crystal's structure and ground state.", "r²SCAN+rVV10 puts Cu's and Ag's filled d levels too high, so such a compound's gap is typically 0.6 to 1.1 eV too narrow, and can close."], "caution": "Some of these results are doubtful; see the notes after them.", "values": {"net_doping_per_cm3": [1e+18, 1e+19, 1e+20, 1e+21], "seebeck_coefficient_microvolt_per_K": {"300 K": [6, 184, 128, 29], "600 K": [-28, 30, 179, 55], "900 K": [-32, -8, 150, 74]}, "seebeck_coefficient_with_scattering_by_density_of_states_microvolt_per_K": {"300 K": [-135, -110, 50, 31], "600 K": [-115, -126, -69, 60], "900 K": [-97, -104, -117, 65]}, "seebeck_coefficient_by_axis_microvolt_per_K": {"best conducting": {"300 K": [83, 240, 142, 31], "600 K": [51, 122, 203, 59], "900 K": [44, 77, 201, 77]}, "second": {"300 K": [-49, 102, 71, 10], "600 K": [-105, -81, 82, 27], "900 K": [-113, -109, -8, 49]}, "third": {"300 K": [-99, 68, 100, 2], "600 K": [-117, -99, 92, 16], "900 K": [-115, -113, -14, 46]}}, "conductivity_over_relaxation_time_1e18_per_ohm_m_s": {"300 K": [0.59, 0.81, 5.1, 34], "600 K": [2.2, 2.1, 4.8, 33], "900 K": [4.2, 4.0, 5.3, 32]}, "conductivity_over_relaxation_time_by_axis_1e18_per_ohm_m_s": {"best conducting": {"300 K": [0.89, 1.5, 12, 92], "600 K": [3.3, 3.5, 11, 90], "900 K": [6.5, 6.6, 12, 88]}, "second": {"300 K": [0.48, 0.55, 2.0, 5.5], "600 K": [1.7, 1.4, 1.6, 5.3], "900 K": [3.1, 2.8, 2.0, 5.0]}, "third": {"300 K": [0.4, 0.35, 1.5, 4.5], "600 K": [1.5, 1.3, 1.3, 4.2], "900 K": [3.0, 2.7, 1.8, 4.1]}}, "undoped_seebeck_coefficient_microvolt_per_K": {"300 K": -25, "600 K": -34, "900 K": -35}, "undoped_seebeck_coefficient_with_scattering_by_density_of_states_microvolt_per_K": {"300 K": -132, "600 K": -114, "900 K": -96}, "undoped_seebeck_coefficient_by_axis_microvolt_per_K": {"best conducting": {"300 K": 44, "600 K": 42, "900 K": 40}, "second": {"300 K": -71, "600 K": -107, "900 K": -113}, "third": {"300 K": -113, "600 K": -118, "900 K": -115}}, "undoped_conductivity_over_relaxation_time_1e18_per_ohm_m_s": {"300 K": 0.61, "600 K": 2.2, "900 K": 4.2}, "undoped_conductivity_over_relaxation_time_by_axis_1e18_per_ohm_m_s": {"best conducting": {"300 K": 0.89, "600 K": 3.3, "900 K": 6.5}, "second": {"300 K": 0.51, "600 K": 1.7, "900 K": 3.2}, "third": {"300 K": 0.44, "600 K": 1.6, "900 K": 3.0}}, "undoped_carriers_of_each_sign_per_cm3": {"300 K": 2.7e+18, "600 K": 1.1e+19, "900 K": 2.3e+19}, "fermi_level_below_the_valence_band_top_eV": {"300 K": [-0.04, 0.0, 0.08, 0.29], "600 K": [-0.09, -0.06, 0.04, 0.29], "900 K": [-0.14, -0.12, -0.01, 0.28]}, "conductivity_mass_in_electron_masses": {"300 K": [0.45, 0.46, 0.55, 0.83], "600 K": [0.59, 0.59, 0.63, 0.85], "900 K": [0.68, 0.68, 0.7, 0.88]}, "seebeck_mass_in_electron_masses": {"300 K": [0.95, 0.97, 1.1, 0.97], "600 K": [1.1, 1.1, 1.1, 0.93], "900 K": [1.1, 1.1, 1.1, 0.86]}, "highest_power_factor_over_relaxation_time_1e10_W_per_m_K2_s": {"300 K": 8.4, "600 K": 20, "900 K": 27}, "doping_at_that_power_factor_per_cm3": {"300 K": 1e+20, "600 K": 3e+20, "900 K": 4e+20}, "seebeck_coefficient_at_that_power_factor_microvolt_per_K": {"300 K": 130, "600 K": 136, "900 K": 135}, "gap_of_these_bands_eV": 0.02}, "structure": {"cell": {"a": 6.955, "b": 4.15, "c": 7.418, "beta": 90.74}, "sites": [["Ag", "1a", 0, 0, 0], ["Cd", "1b", 0.0236, 0.5, 0.4978], ["Cd", "1b", 0.4805, 0.5, 0.8529], ["Ga", "1a", 0.4998, 0, 0.3322], ["Se", "1a", 0.1573, 0, 0.3217], ["Se", "1a", 0.6291, 0, 0.0341], ["Se", "1b", 0.1146, 0.5, 0.8296], ["Se", "1b", 0.6249, 0.5, 0.4947]], "relaxed_in": "r²SCAN+rVV10", "starting_structure": "a calculated one from the Materials Project"}, "ground_state": {"method": "r²SCAN+rVV10", "program": "dft", "energy_above_hull_meV_per_atom": 80, "magnetic_order": "none"}, "notes_on_the_results": {"notes": ["The bands are r²SCAN's, corrected by a fit to HSE06's own levels at 62 k-points. Near the edges the fit misses a point that is left out of it by about 25 meV, on average.", "The bands have a gap of 0.02 eV, against a gap of 0.01 eV in r²SCAN with spin–orbit coupling. A narrow gap or an overlap can change much with the method, and these results with it. HSE06 was made self-consistent on a thin k-mesh, which can widen a narrow gap by about 0.05 eV.", "Within 0.3 eV of their top, the valence bands have maxima at a point near k = (0.05, 0, 0.06) (2 valleys, in one spin–orbit branch) and at a point near k = (0.03, 0, 0.08) (2 valleys, in one spin–orbit branch, 0.03 eV lower). Here k is in the reciprocal axes of the conventional cell. Near the valence band's top the fit misses one of HSE06's own levels by 71 meV, so a valley there may be only the fit's, and the holes' masses and coefficients may be well off. Valleys with a barrier of under 15 meV between them count as one. Where the coupling parts the spins, a valley that is named for a point may lie beside it.", "If the real crystal has a gap, even HSE06 may leave it too narrow or closed, since the structure was relaxed without one, which can move the bonds that set it.", "The undoped crystal's own electrons and holes change the coefficient by 10 μV/K or more up to 10¹⁹ per cm³ at 300 K, up to 10²⁰ at 600 K and up to 10²⁰ at 900 K, and the second set's often at heavier doping and lower temperature too. Those values, of which some even have their sign reversed, hang on the gap, and on giving electrons and holes the same relaxation time.", "The values without an axis are for grains of all orientations side by side. In so low a symmetry the axes are the conductivity's principal ones, which are found anew at each doping and temperature. It can conduct under 5% as well along the third as it does at best, so the coefficient there is of little use, and a few carriers of the other sign can set it.", "The remaining notes are on the crystal's structure and ground state.", "Another structure of this formula, one from Alexandria in space group I-42m, lies 78 meV per atom below the crystal."]}, "run_times": {"this_property": ["r²SCAN single point (8 atoms, 48 k-points): 18 s on 4 vCPUs (Intel Xeon).", "r²SCAN single point (8 atoms, 400 k-points): 14 s on 16 vCPUs (Intel Xeon).", "r²SCAN single point with band energies (8 atoms, 216 k-points, bands at 304 k-points): 35 s on 16 vCPUs (Intel Xeon).", "r²SCAN single point with band energies, 2 runs (8 atoms, 216 k-points): 44 s (bands at 33 k-points) and 51 s (bands at 44 k-points) on 4 vCPUs (Intel Xeon).", "r²SCAN+SOC single point with band energies, 12 runs (8 atoms, 224 k-points): from 47 s (bands at 4 k-points) to 2.1 min (bands at 65 k-points) on 16 vCPUs (Intel Xeon), summing to 18 min.", "Gaussian-process model of a hybrid's correction to the bands, 5 runs: 2 to 3 s each on 4 vCPUs (AMD EPYC), summing to 11 s.", "HSE06+SOC single point with band energies, 4 runs (8 atoms, 18 k-points, light settings): from 3.0 min (bands at 12 k-points) to 3.8 min (bands at 18 k-points) on 16 vCPUs (Intel Xeon), summing to 14 min.", "BoltzTraP2, band interpolation and Boltzmann transport (8 atoms, 8 bands, 533 irreducible k-points): 23 s on 4 vCPUs (AMD EPYC).", "BoltzTraP2, band interpolation and search for valleys (8 atoms, 8 bands, 533 irreducible k-points): 20 s on 4 vCPUs (AMD EPYC).", "Together these used 8.8 vCPU-hours."]}}